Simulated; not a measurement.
{"compound": "Mg(C8H20N2)(hfac)2", "formula": "C18H22F12MgN2O4", "g_per_mol": 582.7, "ligands_with_charges_guessed_from_their_bond_lengths": {"C8H20N2": "CCN(CC)CCN(C)C, bound by 2 N", "hfac": "FC(F)(F)C(=O)C=C([O-])C(F)(F)F, bound by 2 O"}, "crystal": "The start is a measured structure (at 153 K, 2005, doi:10.1021/cm0512528; COD 4000639). Some of its sites were disordered, and only one of each was kept. As it's used here, it's in P2_1/c and is made of molecules, with 4 C18H22F12MgN2O4 in a primitive cell.", "method": "Plane-wave PAW DFT in VASP 6.6.1, at 520 eV, without spin–orbit coupling. rev-vdW-DF2 relaxed the crystal, with its cell and in its starting symmetry unless a mode at Γ proved clearly unstable, and the free molecule. r²SCAN-D4, r²SCAN+rVV10 and, in all but the dearest crystals, PBE0-D4 are single points on those structures. The compound is taken to stay this crystal and to evaporate whole: melting, other crystal forms, the loss of a ligand and decomposition weren't calculated, so a value doesn't show that it can be sublimed. Each molecule is in a cube that keeps it over 9 Å from its images, with a dipole correction. The crystal's k-mesh is 2×2×1 for its energies, in a primitive cell of 11.0×13.3×17.0 Å, and repeats over at least 10.5 Å for its relaxation. PBE0's exact exchange is cut off at 7 Å in both phases. No larger or smaller molecule was tried in the vapour. Every method shares rev-vdW-DF2's harmonic vibrations. The crystal has no thermal expansion or disorder, which overstates the entropy of sublimation and the pressure. The gas is ideal, with one conformer and any mirror image. Above its melting point the real pressure is the liquid's, which is lower. The vibrations come from finite differences, of 0.007 Å in the gas and 0.007 Å in the crystal, in a cell of 236 atoms at one k-point, with Phonopy and no dipole–dipole correction. Imaginary modes count as real, and none as under 8 cm⁻¹. By our own approximation, each group that can turn has a weak further spring, so that its entropy tends to a free rotor's and doesn't grow without limit.", "known_errors": ["In a check against measurements, rev-vdW-DF2 met our marks for enthalpies and temperatures, but missed our mark for changes between like compounds. They're mostly halides, carbonyls, cyclopentadienyls and β-diketonates, with no amide or alkoxide. Some vibrations, single points and gases' shapes were redone after its first scores.", "On 69 measured crystals the enthalpy's mean error was 13% in rev-vdW-DF2, 13% in r²SCAN-D4, 19% in r²SCAN+rVV10 and 11% in PBE0-D4, with biases of +8%, +3%, +17% and +3%. Part of that is the measurements', as two of one compound differ by 13% on average, in the 39 that have several. In rev-vdW-DF2 the change between 92 like pairs was off by 14 kJ/mol (81% of its mean size), with the right sign in 40 of the 53 changes of 10 kJ/mol or more.", "On 29, the kelvins at which a measured pressure is reached were off by 8%, 12%, 8% and 12%, in that order of methods, and the pressures by a mean 1.0, 1.6, 1.0 and 1.7 powers of ten. For the 16 metal-organics, hypothetical packings included, log10 of the calculated pressure over the measured one averaged +1.2, +1.9, +0.1 and +2.4, and 9 M(acac)3's entropies of sublimation were 12 to 20% too high, which r²SCAN+rVV10's high enthalpies offset.", "Hypothetical packings were off by 24% in 25 enthalpies and 15% in 6 temperatures, in rev-vdW-DF2. The worst temperature, ZrBr4's, was off by -44%.", "A second DFT program, our DFT code, repeated 44 early crystals' static energies on the same structures. It differed by a mean 1.5% in r²SCAN+rVV10, but was always lower in rev-vdW-DF2: by 4 to 7% for compounds with carbon, and by up to 18% for halides.", "In small crystals, 680 eV (six tested) or finer grids (five) moved the static energies by 0.6% at most. Another 3 Å on the least vacuum and the mesh's least repeat (eleven) moved them by up to 0.3%, or 2% in SbI3. A larger cell for the vibrations moved six crystals' entropies by up to 1.6%, and their lowest optical modes by up to 7%, but in 39 whose first cell had forces of over 0.04 eV/Å it moved the entropy by up to 6%, and in 17 of those a low mode by 10 to 58%. ", "For a random 30 early molecules of over 35 atoms, a longer search of the gas's shapes, from another seed, gained at most 0.6 kJ/mol (0.3% of the static energy). "], "spin": {"net_unpaired_electrons": "0", "about": "No other spin of the crystal's own molecule was calculated."}, "sublimation": [{"change": "Mg(C8H20N2)(hfac)2, crystal → Mg(C8H20N2)(hfac)2, gas", "static_energy_kJ_per_mol": {"rev-vdW-DF2": 121.3, "r²SCAN-D4": 112.5, "r²SCAN+rVV10": 138.7, "PBE0-D4": 98.2, "range": "40.5 kJ/mol, 34% of their mean size"}, "enthalpy_at_298_K_kJ_per_mol": {"rev-vdW-DF2": 117.1, "r²SCAN-D4": 108.4, "r²SCAN+rVV10": 134.6, "PBE0-D4": 94.0, "range": "40.6 kJ/mol, 36% of their mean size"}, "entropy_at_298_K_and_1_bar_J_per_mol_K": 258, "zero_point_change_kJ_per_mol": -2.0}], "vapour_pressure_over_the_crystal": {"°C": [25, 50, 100, 150], "log10_Pa": {"r²SCAN-D4": [-0.5, 1.0, 3.3, 5.1], "r²SCAN+rVV10": [-5.1, -3.3, 1.8], "PBE0-D4": [3.3, 5.3, 6.8]}, "K_at_which_it_is_133_Pa_(1_Torr)": {"rev-vdW-DF2": 374, "r²SCAN-D4": 346, "r²SCAN+rVV10": 431, "PBE0-D4": 300, "range": "131 K, 36% of their mean size"}}, "parts_of_the_first_static_energy_kJ_per_mol": {"parting_the_rigid_molecules_in_rev-vdW-DF2": 126.5, "their_relaxing_in_the_gas_in_rev-vdW-DF2": -5.2, "the_D4_term_of_r²SCAN-D4": 71.5, "the_D4_term_of_PBE0-D4": 107.9}, "in_rev-vdW-DF2": {"mean_bonds_Å": {"measured": {"Mg–O": 2.052, "Mg–N": 2.25}, "relaxed_crystal": {"Mg–O": 2.067, "Mg–N": 2.255}, "gas": {"Mg–O": 2.053, "Mg–N": 2.258}}, "crystal": {"density_g_per_cm3": 1.561, "short_contacts_between_molecules_Å": {"F···H": 2.31, "F···F": 2.69, "H···H": 2.26}, "lowest_optical_modes_at_Γ_cm-1": "8i 8 11 15 17 18 18 20 21 21 23 23", "space_group": "P2_1/c", "hall_symbol": "-P 2ybc", "cell_Å_and_degrees": [10.976, 13.305, 16.977, 90.0, 90.997, 90.0], "fractional_sites": "Mg 0.2341 0.8396 0.2982; F 0.5189 0.7108 0.1220; F 0.6340 0.8193 0.1867; F 0.5692 0.8537 0.0665; F 0.2943 0.1773 0.1917; F 0.2936 0.1218 0.0698; F 0.1257 0.1164 0.1381; F 0.0180 0.8253 0.0578; F 0.8505 0.7569 0.1026; F 0.0168 0.6663 0.0929; F 0.8837 0.9816 0.4112; F 0.7490 0.8876 0.3489; F 0.8638 0.8224 0.4429; O 0.3893 0.8144 0.2346; O 0.2260 0.9759 0.2373; O 0.1303 0.7793 0.2075; O 0.0706 0.8650 0.3521; N 0.3211 0.9148 0.4011; N 0.2760 0.6990 0.3718; C 0.3762 0.9466 0.1392; C 0.9300 0.8276 0.2470; C 0.4240 0.8588 0.1732; C 0.2827 0.0002 0.1763; C 0.0171 0.7901 0.1951; C 0.9640 0.8592 0.3230; C 0.5369 0.8107 0.1359; C 0.2486 0.1043 0.1427; C 0.9738 0.7586 0.1119; C 0.8636 0.8881 0.3812; C 0.3068 0.5796 0.2582; C 0.1603 0.5511 0.4336; C 0.4527 0.9289 0.3888; C 0.2659 0.0134 0.4193; C 0.2979 0.8434 0.4662; C 0.3593 0.6262 0.3332; C 0.1558 0.6514 0.3896; C 0.3366 0.7368 0.4453; H 0.4165 0.9770 0.0863; H 0.8345 0.8280 0.2293; H 0.2264 0.5326 0.2692; H 0.3761 0.5305 0.2322; H 0.2813 0.6371 0.2143; H 0.2045 0.4910 0.3998; H 0.0662 0.5268 0.4445; H 0.2071 0.5568 0.4913; H 0.4994 0.9552 0.4434; H 0.4963 0.8591 0.3692; H 0.4650 0.9861 0.3428; H 0.2789 0.0648 0.3695; H 0.3086 0.0467 0.4728; H 0.1679 0.0040 0.4287; H 0.1996 0.8461 0.4782; H 0.3468 0.8672 0.5209; H 0.3849 0.5662 0.3757; H 0.4431 0.6676 0.3194; H 0.1062 0.6419 0.3332; H 0.1038 0.7064 0.4237; H 0.3180 0.6868 0.4958; H 0.4359 0.7341 0.4367"}, "gas": {"Mg(C8H20N2)(hfac)2": {"search": "The learned potential OrbMol-v2 relaxed 40 shaken starts, with any groups turned, and no other isomer tried. DFT relaxed the shape that it has in the crystal's start, and the potential's lowest. The second ended lower, by 1.0 kJ/mol.", "ligand_atoms_at_bonding_distance": "Mg has 2 N and 4 O", "dipole_D": 7.64, "symmetry_within_0.3_Å": {"symmetry_number": 1, "is_chiral": true}, "lowest_modes_cm-1": "12 15 17 19 20 22 24 30 39 44 69 76", "structure_Å": "Mg 0.105 0.559 -0.766; F -1.837 -4.307 -2.117; F 0.259 -3.768 -2.487; F -1.329 -2.922 -3.749; F -4.209 -0.078 1.300; F -3.931 -2.246 1.514; F -2.692 -0.860 2.688; F 0.917 -2.611 2.488; F 2.085 -1.356 3.862; F 3.003 -2.106 2.011; F -0.448 3.913 2.375; F 1.025 3.202 3.840; F 1.699 4.190 1.996; O -0.348 -1.107 -1.873; O -1.612 0.133 0.297; O 1.177 -0.620 0.524; O 0.522 2.101 0.515; N -1.058 1.938 -2.104; N 1.793 1.060 -2.200; C -2.020 -2.097 -0.472; C 1.203 0.831 2.428; C -1.112 -2.059 -1.539; C -2.210 -0.978 0.356; C 1.366 -0.390 1.752; C 0.819 1.991 1.741; C -1.013 -3.283 -2.470; C -3.272 -1.055 1.472; C 1.849 -1.620 2.547; C 0.772 3.327 2.509; C 3.632 -0.043 -3.609; C 3.635 1.645 -0.554; C -2.021 1.174 -2.924; C -1.799 2.957 -1.332; C -0.037 2.578 -2.964; C 2.524 -0.192 -2.566; C 2.714 2.110 -1.674; C 1.054 1.592 -3.373; H -2.609 -2.994 -0.304; H 1.415 0.886 3.492; H 3.250 0.327 -4.572; H 4.080 -1.031 -3.793; H 4.438 0.628 -3.279; H 4.152 2.521 -0.134; H 4.403 0.941 -0.904; H 3.075 1.165 0.259; H -2.733 0.661 -2.262; H -2.582 1.852 -3.596; H -1.505 0.415 -3.524; H -1.101 3.526 -0.706; H -2.521 2.453 -0.674; H -2.343 3.647 -2.006; H 0.400 3.415 -2.399; H -0.504 3.011 -3.873; H 1.764 -0.903 -2.921; H 2.928 -0.617 -1.635; H 2.092 2.934 -1.295; H 3.318 2.518 -2.510; H 1.738 2.096 -4.084; H 0.609 0.734 -3.902"}}}, "doubts": ["Some of these results are doubtful; see the notes after them."], "notes_on_the_results": {"doubts": ["Free Mg(C8H20N2)(hfac)2 has 1 mode under 15 cm⁻¹ in size. Unless it's only a group's turning, such a mode swings too far in the harmonic model, and each may overstate the pressure two to four times."]}, "run_times": ["r²SCAN single point on a molecule, to choose its spin, in VASP (59 atoms): 99 s on 16 vCPUs (AMD EPYC).", "rev-vdW-DF2 relaxation of a crystal and its cell in VASP (236 atoms): 2,313 s on 32 vCPUs (AMD EPYC).", "rev-vdW-DF2 force constants of a crystal by finite differences in VASP, 17 runs (236 atoms): 2,113 to 5,664 s each on 32 vCPUs (AMD EPYC, Intel Xeon).", "phonons and free energies from the force constants, in Phonopy (236 atoms): 11 s on 4 vCPUs (Intel Xeon).", "single points on a crystal, up to r²SCAN+rVV10, in VASP (236 atoms): 1,163 s on 32 vCPUs (AMD EPYC).", "single points on a crystal, up to PBE0, in VASP (236 atoms): 12,209 s on 32 vCPUs (AMD EPYC).", "rev-vdW-DF2 single point on a molecule in its crystal's shape, in VASP (59 atoms): 233 s on 16 vCPUs (AMD EPYC).", "a search of a molecule's shapes, with the learned potential OrbMol-v2 (59 atoms): 362 s on 8 vCPUs (AMD EPYC).", "rev-vdW-DF2 relaxation of a molecule in VASP, 2 runs (59 atoms): 2,296 to 2,578 s each on 16 vCPUs (AMD EPYC).", "rev-vdW-DF2 force constants of a molecule by finite differences in VASP, 12 runs (59 atoms): 1,892 to 7,249 s each on 16 vCPUs (AMD EPYC, Intel Xeon).", "single points on a molecule, up to r²SCAN+rVV10, in VASP (59 atoms): 1,199 s on 16 vCPUs (AMD EPYC).", "single points on a molecule, up to PBE0, in VASP (59 atoms): 1,092 s on 16 vCPUs (AMD EPYC)."]}